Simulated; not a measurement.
{"formula": "LaPdGa6", "space_group": "P4/mmm", "property": "optical response and colour of a metal", "method": {"name": "r²SCAN", "program": "dft", "known_error": "In our tests on 21 metals, its reflectance near 633 nm missed the measured one by 4 percentage points in the median, but by 19 to 28 in copper, TiN and AuAl₂, and in an earlier test by 38 in VN."}, "notes": ["The spectrum is that of independent particles, without local fields or spin–orbit coupling. The free electrons' damping isn't calculated, but taken as 0.1 eV. The transitions between bands are smeared by 0.1 eV, and their lifetimes, which would smooth peaks and dips, are left out.", "A reflectance is a flat surface's at normal incidence, and the colour is that of its mirror reflection in daylight. They and ε are means over polarisations. The film is free-standing and has that mean ε, and the sunlight is AM1.5G. The sphere is far smaller than the wavelength, and a value for a range is a mean over photon energy. The dip is the lowest clear local minimum from 390 to 750 nm, and its place is only rough.", "r²SCAN misplaces the f levels of La, so the transitions from or to them are unreliable.", "The lowest plasmon is taken as the first energy at which ε₁ rises through zero with an ε₂ under 2, or under 5 if that zero is sharp. The strongest peak of energy loss can lie far higher. Over 8 eV ε₁ often grazes zero, so the plasmon can be many eV wide, and another zero could have counted. Its energy hasn't been tested against measurement."], "values": {"unscreened_plasma_energy_of_free_electrons_eV": 4.75, "least_unscreened_plasma_energy_over_polarisations_eV": 3.49, "polarisation_of_plasmon_and_onset": "across c", "lowest_plasmon_eV": 13.89, "interband_onset_eV": null, "reflectance_percent": {"450 nm": 57, "550 nm": 55, "633 nm": 55, "650 nm": 54}, "permittivity_at_633_nm": {"ε1": 1.4, "ε2": 23}, "dip_in_reflectance": {"wavelength_nm": 670, "reflectance_percent": 54}, "interband_ε2": {"0.5 eV": 87, "0.75 eV": 54, "1 eV": 36, "1.25 eV": 29, "1.5 eV": 20, "2 eV": 23, "3 eV": 20, "5 eV": 6.8}, "colour_CIELAB": {"L*": 79, "a*": 1, "b*": -1, "C*": 2}, "sunlight_absorbed_by_an_opaque_piece_percent": 37, "daylight_through_a_10_nm_film_percent": 20, "width_of_hyperbolic_range_eV": 0.0, "absorption_of_a_small_sphere_in_water_um2_per_um3": {"400 to 700 nm": 12, "700 to 1350 nm": 5.1}, "mean_interband_ε2_from_800_to_2500_nm": 42}, "structure": {"cell": {"a": 4.402, "c": 7.842}, "sites": [["La", "1a", 0, 0, 0], ["Pd", "1b", 0, 0, 0.5], ["Ga", "2h", 0.5, 0.5, 0.1544], ["Ga", "4i", 0, 0.5, 0.3297]], "relaxed_in": "r²SCAN", "starting_structure": "a calculated one from the Materials Project"}, "ground_state": {"method": "r²SCAN", "program": "dft", "energy_above_hull_meV_per_atom": 0, "magnetic_order": "none"}, "notes_on_the_results": {"notes": ["The free electrons' plasma energy is 4.75 eV (5.3 across c and 3.5 along c). The plasmon is given for light polarised across c, where the crystal conducts best. With the transitions between bands, the lowest plasmon lies at 13.89 eV, where that polarisation's ε₁ rises through zero and ε₂, with the free electrons' part, is 0.39.", "For light polarised across c, the ε₂ of the transitions between bands is already over 1 at 0.3 eV, the lowest energy that is looked at, so no onset is given. A clear window, in which it stays under 1 just above the plasmon, is looked for only where the plasmon lies under 5 eV.", "At 633 nm, by axis, ε is −0.96 + 22i across c and 6.0 + 23i along c. Depending on the polarisation, it reflects 56% across c and 53% along c, a contrast of 3 points.", "The absorption of a small sphere of it in water has no strong, clear peak between 0.5 and 5 eV, but rises to 73 μm² per μm³ by 5 eV. The sphere's plasmon needs ε₁ near −3.5 and a small ε₂.", "From 1.46 eV to 2.94 eV, ε₁ is negative for one polarisation and positive for another, and that is the widest of several such stretches. But to count as hyperbolic it has to be larger in size than ε₂ in both, and no such range is 0.05 eV wide. Within that stretch it comes nearest at 1.70 eV, where ε is −6.1 + 18i across c and 7.0 + 21i along c."]}, "run_times": {"this_property": ["r²SCAN single point with independent-particle optics (8 atoms, 384 k-points, 62 empty bands): 12 min on 4 vCPUs (AMD EPYC)."]}}